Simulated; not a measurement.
{"formula": "KMgPO4·6H2O", "space_group": "Pmn2_1", "property": "lattice thermal conductivity", "of": {"temperature_K": 300}, "method": {"name": "harmonic phonons by finite displacements in r²SCAN+rVV10", "program": "Our DFT code for the forces and phonopy 4.13 for the interpolation, with our own scripts for the force constants and sums", "known_error": "In our tests of r²SCAN, 11 of 136 crystals with a measured structure had an imaginary mode, and in 7 crystals whose lowest mode was at 20i to 73i cm⁻¹, VASP's lay within 9 cm⁻¹ of it."}, "notes": ["The remaining notes are on the crystal's structure and ground state.", "The gap in r²SCAN+rVV10 is typically 20 to 30% too narrow, by our tests."], "caution": "Some of these results are doubtful; see the notes after them.", "values": {"conductivity_W_per_m_K": null}, "structure": {"cell": {"a": 6.814, "b": 6.1, "c": 11.001}, "sites": [["K", "2a", 0, 0.1338, 0.0066], ["Mg", "2a", 0, 0.1191, 0.3537], ["H", "2a", 0, 0.6682, 0.3883], ["H", "2a", 0, 0.7698, 0.5212], ["H", "4b", 0.1181, 0.5018, 0.2352], ["H", "4b", 0.204, 0.2864, 0.5458], ["H", "4b", 0.1757, 0.6782, 0.9251], ["H", "4b", 0.1783, 0.8824, 0.7085], ["H", "4b", 0.2497, 0.1297, 0.7192], ["P", "2a", 0, 0.5002, 0.7277], ["O", "2a", 0, 0.4365, 0.275], ["O", "2a", 0, 0.5179, 0.8669], ["O", "2a", 0, 0.7316, 0.6693], ["O", "2a", 0, 0.8065, 0.4331], ["O", "4b", 0.186, 0.3791, 0.6841], ["O", "4b", 0.206, 0.0241, 0.2286], ["O", "4b", 0.2288, 0.2206, 0.4646]], "relaxed_in": "r²SCAN+rVV10", "starting_structure": "a measured one from the Crystallography Open Database"}, "ground_state": {"method": "r²SCAN+rVV10", "program": "our DFT code", "energy_above_hull_meV_per_atom": 0, "magnetic_order": "none"}, "notes_on_the_results": {"notes": ["No conductivity was calculated, since the Boltzmann equation needs every phonon to be real.", "There are imaginary modes at 4 of the 8 wavevectors that were calculated. The lowest calculated mode is 36i cm⁻¹ at Γ. It has 69% of its kinetic energy on O and 17% on K, and moves the atoms mostly along a. O moves furthest. So the crystal would distort at 0 K, unless zero-point motion prevents it. Heat can make such a structure stable, which harmonic phonons can't show."]}, "run_times": {"this_property": ["Our DFT code, r²SCAN+rVV10 single point, 366 runs: from 9 s (50 atoms, 32 k-points) to 30 s (100 atoms, 16 k-points) on 16 vCPUs, summing to 2.0 h.", "Our DFT code, r²SCAN DFPT permittivity and Born charges with their ground state (50 atoms, 24 k-points, further k-points of its own for the field's response): 27 s on 16 vCPUs (AMD EPYC).", "phonopy, phonon spectrum and thermal properties from given force constants (50 atoms): 40 s on 4 vCPUs (Intel Xeon).", "phonopy, phonon density of states from given force constants (50 atoms): 4 s on 4 vCPUs (Intel Xeon).", "Together these used 32 vCPU-hours."]}}